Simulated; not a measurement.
{"formula": "VPd5Au2", "space_group": "Pbam", "property": "relaxed structure and formation energy", "method": {"name": "r²SCAN", "program": "dft", "known_error": "On magnetic metals in our tests, it missed measured formation enthalpies by 0.08 eV per atom and volumes by 2% on average. Its competing phases and elements may have used any of our builds. Put on one zero, their energies agreed within 0.13 meV per atom in nine of ten, but about one magnetic run in fifty ended in another state."}, "notes": ["A learned potential took the relaxation's first steps, and DFT finished it. No distortion of lower symmetry was looked for, except any that an order of spins or orbitals brings, so the crystal may be unstable against one.", "The values with spin–orbit coupling rest on a further run, with no atom moved and the spins started along c. All the others leave it out.", "The hull is built from a list of measured and predicted phases of these elements, in the same method. Most of those were relaxed by a learned potential and then loosely by DFT, which in a few left the potential's cell as it was.", "In our tests the cohesive energies of 22 transition metals missed by 0.4 eV per atom on average, and a compound carries its elements' errors in proportion.", "The states at the Fermi level are averaged over about 0.1 eV.", "A label such as Pd1 counts that element's sites, in the structure's order.", "The formation energy is relative to bcc V, fcc Pd (ferromagnetic in r²SCAN, unlike the real metal; the moments lower that metal by about 10 meV per Pd atom) and fcc Au.", "r²SCAN can give a metal moments that are too large, or that the real one lacks, and can choose the wrong order."], "structure": {"cell": {"a": 5.576, "b": 11.126, "c": 3.979}, "sites": [["V", "2a", 0, 0, 0], ["Pd", "2c", 0, 0.5, 0], ["Pd", "4g", 0.0084, 0.2439, 0], ["Pd", "4h", 0.2379, 0.8798, 0.5], ["Au", "4h", 0.2408, 0.6261, 0.5]], "relaxed_in": "r²SCAN", "before_relaxation": {"source": "a calculated one from the Alexandria database", "space_group": "Pbam", "cell": {"a": 5.624, "b": 11.215, "c": 3.994}, "sites": [["V", "2a", 0, 0, 0], ["Pd", "2c", 0, 0.5, 0], ["Pd", "4g", 0.0084, 0.2419, 0], ["Pd", "4h", 0.2343, 0.8818, 0.5], ["Au", "4h", 0.2391, 0.6267, 0.5]]}}, "values": {"formation_energy_eV_per_atom": -0.194, "energy_above_hull_meV_per_atom": 7, "cohesive_energy_eV_per_atom": 4.2, "band_gap_eV": 0.0, "states_at_fermi_level_per_eV_per_atom": 0.52, "unenhanced_sommerfeld_coefficient_mJ_per_K2_per_mol_of_atoms": 1.22, "density_g_per_cm3": 13.14, "volume_Å3_per_atom": 15.43, "magnetic_order": "ferromagnetic", "kind_of_order_is_decided_in_this_method": true, "net_moment_μB_per_formula_unit": 1.99, "formation_energy_with_spin_orbit_eV_per_atom": -0.203, "band_gap_with_spin_orbit_eV": 0.0, "states_at_fermi_level_with_spin_orbit_per_eV_per_atom": 0.57, "dimensions_of_bonding": 3, "is_polar": false, "nearest_neighbours_Å": {"V–Pd": 2.71, "Pd–Au": 2.74}, "neighbours": {"V": "8 Pd (2 at 2.71, 4 at 2.74 and 2 at 2.79 Å) and 4 Au at 2.83 Å [cuboctahedron]", "Pd1": "4 Au at 2.78 Å, 2 V at 2.79 Å and 6 Pd (4 at 2.81 and 2 at 2.85 Å) [cuboctahedron]", "Pd2": "1 V at 2.71 Å, 4 Au (2 at 2.76 and 2 at 2.82 Å) and 7 Pd at 2.78 to 2.87 Å [cuboctahedron]", "Pd3": "2 V at 2.74 Å, 4 Au at 2.74 to 2.82 Å and 6 Pd (2 at 2.78, 2 at 2.81 and 2 at 2.87 Å) [cuboctahedron]", "Au": "10 Pd at 2.74 to 2.82 Å and 2 V at 2.83 Å [cuboctahedron]"}, "shortest_distances_of_other_pairs_Å": {"Au–Au": 3.88, "V–V": 3.98}, "lowest_mixture_of_other_formulas": [{"formula": "VPd6Au5", "space_group": "Immm", "share_of_atoms": 0.5, "formation_energy_eV_per_atom": -0.175, "structure_is_by_analogy": true}, {"formula": "VPd6Au", "space_group": "P4/mmm", "share_of_atoms": 0.333, "formation_energy_eV_per_atom": -0.204, "structure_is_from": "Alexandria"}, {"formula": "VPd3", "space_group": "I4/mmm", "share_of_atoms": 0.167, "formation_energy_eV_per_atom": -0.278, "structure_is_from": "the Materials Project"}], "energy_above_that_mixture_meV_per_atom": 7}, "notes_on_the_results": {"notes": ["Another structure of this formula, one built by analogy with a form of NbPd₅Au₂, in space group I4/mmm, lies 7 meV per atom below the crystal. That structure has a formation energy of −0.201 eV per atom and 15.4 Å³ per atom, and is listed with 8 atoms in its primitive cell. On its own mesh of k-points, that structure's gap is zero in r²SCAN."]}, "run_times": {"relaxation_and_ground_state": ["The learned potential PET-OMat, first guess at the structure, which DFT may not use (16 atoms): 12 s on 4 vCPUs (AMD EPYC).", "r²SCAN single point, 2 runs (16 atoms): 33 s (140 k-points, light settings) and 52 s (32 k-points, spin-polarised) on 4 vCPUs (Intel Xeon).", "r²SCAN single point, 15 runs (spin-polarised): from 11 s (16 atoms, 160 k-points, light settings) to 3.6 min (32 atoms, 200 k-points) on 16 vCPUs, summing to 16 min.", "r²SCAN relaxation (16 atoms, 180 k-points, spin-polarised, 4 steps): 36 s on 16 vCPUs (Intel Xeon).", "r²SCAN single point with band energies (16 atoms, 400 k-points, bands at 179 k-points, spin-polarised): 2.0 min on 16 vCPUs (Intel Xeon).", "r²SCAN single point with density of states (16 atoms, 108 k-points, 864-point k-mesh for the density of states, spin-polarised): 57 s on 16 vCPUs (Intel Xeon).", "r²SCAN+SOC single point with density of states (16 atoms, 108 k-points, 864-point k-mesh for the density of states): 3.4 min on 16 vCPUs (Intel Xeon).", "Together these used 6.2 vCPU-hours."]}}